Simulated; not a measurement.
{"formula": "Ag3PO4", "space_group": "P-43n", "property": "an insulator's gap by self-consistent GW, the same whatever the starting functional", "method": {"name": "QSGW, starting from the crystal as relaxed in r²SCAN", "program": "VASP 6.6.1; our DFT code", "as_run": ["QSGW, by VASP on top of our DFT code's G₀W₀, on the structure that r²SCAN relaxed in our DFT code, without spin–orbit coupling or phonons. Starting from HSE06, the levels and orbitals are iterated in both G and the screening."], "by_quantity": ["band gap, least direct gap: QSGW"], "in_general": "Quasiparticle self-consistent GW iterates the levels and orbitals until they reproduce themselves, so it doesn't depend on the starting functional. Its screening lacks the attraction between electrons and holes and is too weak, so its gaps were 0.55 eV wider than measured ones on average over 154 crystals (Großmann and colleagues, 2025). Spin–orbit coupling and phonons, which both narrow gaps, are left out. Our DFT code calculates the first step and VASP the further cycles. Our own scripts extrapolate the first step in plane waves and k-points, add the cycles' change, corrected for their coarse mesh, and interpolate onto denser bands."}, "notes": ["QSGW, by VASP on top of our DFT code's G₀W₀, on the structure that r²SCAN relaxed in our DFT code, without spin–orbit coupling or phonons. Starting from HSE06, the levels and orbitals are iterated in both G and the screening."], "structure": {"cell": {"a": 6.019}, "sites": [["Ag", "6c", 0.25, 0.5, 0], ["P", "2a", 0, 0, 0], ["O", "8e", 0.1488, 0.1488, 0.1488]], "relaxed_in": "r²SCAN", "starting_structure": "a measured one from the Crystallography Open Database"}, "values": {"band_gap_by_QSGW_in_eV": 3.62, "least_direct_gap_by_QSGW_in_eV": 3.75}, "notes_on_the_results": {"notes": ["Band gap by QSGW: 3.62 eV, indirect, from M to Γ. The least direct gap is 3.75 eV, at Γ.", "Between the two edge states HSE06 gives a gap of 1.77 eV, one step of GW from it gives 2.71 and QSGW gives 3.62."], "on_the_method": {"caveats": ["The numerical error is about ±0.13 eV, its largest part from the first step's extrapolations."], "uncertainty_of_the_calculation": {"band gap": "0.13 eV"}}}, "run_times": {"this_calculation": ["Our DFT code, G₀W₀@HSE06 quasiparticle energies with their ground state (16 atoms, 32 k-points, 581 bands, 100 eV screening cutoff): 1.9 min on 4 vCPUs (Intel Xeon).", "Our DFT code, G₀W₀@HSE06 quasiparticle energies with their ground state (16 atoms, 4×4×4 k-mesh, 581 bands, 100 eV screening cutoff): 2.6 min on 16 vCPUs (Intel Xeon).", "Our DFT code, G₀W₀@r²SCAN quasiparticle energies with their ground state, 3 runs (16 atoms, 4 k-points): from 12 s (581 bands, 100 eV screening cutoff) to 35 s (1,136 bands, 165 eV screening cutoff) on 4 vCPUs (Intel Xeon), summing to 71 s.", "Our DFT code, G₀W₀@r²SCAN quasiparticle energies with their ground state (16 atoms, 4 k-points, 2,162 bands, 260 eV screening cutoff): 37 s on 16 vCPUs (Intel Xeon).", "Our DFT code, r²SCAN single point with band energies (16 atoms, 5×5×5 k-mesh, bands at 6 k-points): 10 s on 4 vCPUs (Intel Xeon)."]}}